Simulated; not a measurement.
{"formula": "ZrCl4", "space_group": "P2/c", "property": "shifts of the vibrations at Γ with pressure", "method": {"name": "harmonic modes at Γ, from force constants by displacements in r²SCAN+rVV10, in cells with 2% less and more volume, with the shape and atoms relaxed", "program": "The DFT code, with our own scripts for the modes and their slopes", "known_error": "In our tests on 14 insulators without moments, half of 62 measured slopes, all under 10 cm⁻¹ per GPa, were met within 0.4, and nine in ten within 1.1."}, "notes": ["A Grüneisen parameter is −d ln ν/d ln V, and a slope is that times the frequency over the bulk modulus, both at zero pressure and 0 K.", "Under 50 cm⁻¹ neither a Grüneisen parameter nor a slope counts as a value, since a small error in the forces can change them much.", "In our tests, two codes' Grüneisen parameters differed by up to 0.15 for lines above 170 cm⁻¹, and mostly by up to 0.4 for those from 90 to 150, and none under 90 was compared. For a line near 90 cm⁻¹ that pressure softens fast, they were −5.9 and −4.4.", "Polar modes are taken at their transverse frequencies.", "The cell's angles change too, so the axes' changes needn't add up to the volume's.", "The remaining notes are on the crystal's structure and ground state.", "The gap of a halide in r²SCAN+rVV10 is typically 25 to 35% too narrow, by our tests."], "values": {"highest_mode_slope_cm-1_per_GPa": 6.1, "highest_mode_gruneisen_parameter": 0.19, "least_gruneisen_parameter_of_modes_from_50_cm-1": 0.09, "modes": [{"frequency_cm-1": 47, "symmetry": "Bg", "allowed_in": "Raman", "gruneisen_parameter": null, "slope_cm-1_per_GPa": null, "kinetic_energy_and_motion": "Cl 80%, Zr 20%"}, {"frequency_cm-1": 54, "symmetry": "Bu", "allowed_in": "infrared", "gruneisen_parameter": 1.2, "slope_cm-1_per_GPa": 5.0, "kinetic_energy_and_motion": "Cl 98%"}, {"frequency_cm-1": 81, "symmetry": "Ag", "allowed_in": "Raman", "gruneisen_parameter": 1.9, "slope_cm-1_per_GPa": 11.7, "kinetic_energy_and_motion": "Cl 99%"}, {"frequency_cm-1": 81, "symmetry": "Bg", "allowed_in": "Raman", "gruneisen_parameter": 0.6, "slope_cm-1_per_GPa": 3.6, "kinetic_energy_and_motion": "Zr 55%, Cl 45%"}, {"frequency_cm-1": 87, "symmetry": "Au", "allowed_in": "infrared", "gruneisen_parameter": 1.6, "slope_cm-1_per_GPa": 10.5, "kinetic_energy_and_motion": "Cl 100%"}, {"frequency_cm-1": 95, "symmetry": "Bg", "allowed_in": "Raman", "gruneisen_parameter": 1.7, "slope_cm-1_per_GPa": 12.9, "kinetic_energy_and_motion": "Cl 93%"}, {"frequency_cm-1": 96, "symmetry": "Bu", "allowed_in": "infrared", "gruneisen_parameter": 0.3, "slope_cm-1_per_GPa": 2.3, "kinetic_energy_and_motion": "Cl 82%, Zr 18%"}, {"frequency_cm-1": 96, "symmetry": "Ag", "allowed_in": "Raman", "gruneisen_parameter": 1.1, "slope_cm-1_per_GPa": 8.6, "kinetic_energy_and_motion": "Cl 75%, Zr 25%"}, {"frequency_cm-1": 107, "symmetry": "Bg", "allowed_in": "Raman", "gruneisen_parameter": 1.5, "slope_cm-1_per_GPa": 12.8, "kinetic_energy_and_motion": "Cl 98%"}, {"frequency_cm-1": 121, "symmetry": "Bu", "allowed_in": "infrared", "gruneisen_parameter": 0.3, "slope_cm-1_per_GPa": 2.5, "kinetic_energy_and_motion": "Cl 73%, Zr 27%"}, {"frequency_cm-1": 127, "symmetry": "Au", "allowed_in": "infrared", "gruneisen_parameter": 0.4, "slope_cm-1_per_GPa": 4.1, "kinetic_energy_and_motion": "Cl 85%, Zr 15%"}, {"frequency_cm-1": 132, "symmetry": "Ag", "allowed_in": "Raman", "gruneisen_parameter": 0.6, "slope_cm-1_per_GPa": 6.2, "kinetic_energy_and_motion": "Cl 61%, Zr 39%"}, {"frequency_cm-1": 140, "symmetry": "Ag", "allowed_in": "Raman", "gruneisen_parameter": 0.7, "slope_cm-1_per_GPa": 7.5, "kinetic_energy_and_motion": "Cl 96%"}, {"frequency_cm-1": 147, "symmetry": "Bg", "allowed_in": "Raman", "gruneisen_parameter": 0.2, "slope_cm-1_per_GPa": 2.8, "kinetic_energy_and_motion": "Zr 57%, Cl 43%"}, {"frequency_cm-1": 155, "symmetry": "Au", "allowed_in": "infrared", "gruneisen_parameter": 0.7, "slope_cm-1_per_GPa": 7.9, "kinetic_energy_and_motion": "Cl 97%"}, {"frequency_cm-1": 191, "symmetry": "Bu", "allowed_in": "infrared", "gruneisen_parameter": 0.36, "slope_cm-1_per_GPa": 5.4, "kinetic_energy_and_motion": "Cl 96%; stretches Zr–Cl"}, {"frequency_cm-1": 206, "symmetry": "Bg", "allowed_in": "Raman", "gruneisen_parameter": 0.28, "slope_cm-1_per_GPa": 4.5, "kinetic_energy_and_motion": "Cl 99%; stretches Zr–Cl"}, {"frequency_cm-1": 221, "symmetry": "Ag", "allowed_in": "Raman", "gruneisen_parameter": 0.37, "slope_cm-1_per_GPa": 6.3, "kinetic_energy_and_motion": "Cl 98%; stretches Zr–Cl"}, {"frequency_cm-1": 225, "symmetry": "Au", "allowed_in": "infrared", "gruneisen_parameter": 0.48, "slope_cm-1_per_GPa": 8.4, "kinetic_energy_and_motion": "Cl 87%; stretches Zr–Cl"}, {"frequency_cm-1": 284, "symmetry": "Ag", "allowed_in": "Raman", "gruneisen_parameter": 0.29, "slope_cm-1_per_GPa": 6.5, "kinetic_energy_and_motion": "Cl 94%; stretches Zr–Cl"}, {"frequency_cm-1": 286, "symmetry": "Bu", "allowed_in": "infrared", "gruneisen_parameter": 0.25, "slope_cm-1_per_GPa": 5.6, "kinetic_energy_and_motion": "Cl 63%, Zr 37%; stretches Zr–Cl"}, {"frequency_cm-1": 289, "symmetry": "Au", "allowed_in": "infrared", "gruneisen_parameter": 0.18, "slope_cm-1_per_GPa": 4.0, "kinetic_energy_and_motion": "Cl 88%; stretches Zr–Cl"}, {"frequency_cm-1": 306, "symmetry": "Bg", "allowed_in": "Raman", "gruneisen_parameter": 0.28, "slope_cm-1_per_GPa": 6.7, "kinetic_energy_and_motion": "Cl 74%, Zr 26%; stretches Zr–Cl"}, {"frequency_cm-1": 383, "symmetry": "Au", "allowed_in": "infrared", "gruneisen_parameter": 0.15, "slope_cm-1_per_GPa": 4.4, "kinetic_energy_and_motion": "Cl 83%, Zr 17%; stretches Zr–Cl"}, {"frequency_cm-1": 391, "symmetry": "Bg", "allowed_in": "Raman", "gruneisen_parameter": 0.23, "slope_cm-1_per_GPa": 7.0, "kinetic_energy_and_motion": "Cl 68%, Zr 32%; stretches Zr–Cl"}, {"frequency_cm-1": 395, "symmetry": "Bu", "allowed_in": "infrared", "gruneisen_parameter": 0.09, "slope_cm-1_per_GPa": 2.9, "kinetic_energy_and_motion": "Cl 65%, Zr 35%; stretches Zr–Cl"}, {"frequency_cm-1": 405, "symmetry": "Ag", "allowed_in": "Raman", "gruneisen_parameter": 0.19, "slope_cm-1_per_GPa": 6.1, "kinetic_energy_and_motion": "Cl 76%, Zr 24%; stretches Zr–Cl"}], "bulk_modulus_GPa": 13, "percent_change_of_axes_for_1_percent_of_volume": {"a": 0.37, "b": 0.41, "c": 0.18}}, "structure": {"cell": {"a": 6.307, "b": 7.341, "c": 6.214, "beta": 109.05}, "sites": [["Zr", "2e", 0, 0.1672, 0.25], ["Cl", "4g", 0.2306, 0.1093, 0.9973], ["Cl", "4g", 0.2572, 0.3684, 0.4852]], "relaxed_in": "r²SCAN+rVV10", "starting_structure": "a measured one from the Crystallography Open Database"}, "ground_state": {"method": "r²SCAN+rVV10", "program": "dft", "energy_above_hull_meV_per_atom": 0, "magnetic_order": "none"}, "notes_on_the_results": {"notes": ["A separate calculation of its harmonic spectrum, by frozen waves, found no imaginary mode at its own wavevectors."]}, "run_times": {"this_property": ["r²SCAN+rVV10 relaxation in a fixed cell, 9 runs (10 atoms, 144 k-points): from 6 s (1 step) to 21 s (6 steps) on 16 vCPUs (AMD EPYC), summing to 1.9 min.", "r²SCAN+rVV10 finite-difference Γ-point phonons with their ground state, 3 runs (10 atoms, 45 k-points): 30 to 61 s each on 16 vCPUs, summing to 2.4 min.", "Together these used 69 vCPU-minutes."]}}